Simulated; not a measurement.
{"formula": "Pb2Cu2Br7", "space_group": "C2/m", "property": "refractive index and optical absorption", "method": {"name": "r²SCAN+rVV10 by independent particles, moved to HSE06's gap, without excitons, local fields, phonons or spin–orbit coupling", "program": "dft", "known_error": "We have no test on magnets, and in our tests on 54 other crystals with direct gaps over 1.2 eV, it missed the refractive index measured below the gap by 3% on average."}, "notes": ["The onsets share the error of HSE06's gap. In our tests on 44 magnetic insulators of 3d metals, HSE06 missed the measured gap, mostly an edge of absorption, by 0.7 eV on average, and was usually too wide.", "The remaining notes are on the crystal's structure and ground state.", "r²SCAN binds monovalent Cu in halides too weakly against divalent Cu and the metal, by 0.3 to 0.5 eV for each Cu atom in our tests against measurement. So it makes the real CuCl, CuBr and CuI unstable, and halides with less Cu too stable.", "Without a U, the gap in r²SCAN+rVV10 of a compound with moments on an open d shell can be several times too narrow.", "r²SCAN+rVV10 can choose the wrong magnetic order, or give one to a crystal that really has none."], "caution": "Some of these results are doubtful; see the notes after them.", "structure": {"cell": {"a": 9.346, "b": 11.298, "c": 6.807, "beta": 98.54}, "sites": [["Pb", "4g", 0, 0.2903, 0], ["Cu", "4i", 0.2443, 0, 0.4325], ["Br", "2c", 0, 0, 0.5], ["Br", "4i", 0.6248, 0, 0.2301], ["Br", "8j", 0.2288, 0.3179, 0.7367]], "relaxed_in": "r²SCAN+rVV10", "starting_structure": "a calculated one from the Alexandria database"}, "values": {"refractive_index_at_long_wavelengths": 2.44, "electronic_permittivity": 6.08, "refractive_index_at_589_nm": 1.43, "refractive_index_at_589_nm_by_polarisation": {"at 13° from a": 0.33, "at 22° from c": 1.88, "along b": 2.08}, "birefringence_at_long_wavelengths": 0.848, "birefringence_at_589_nm": 1.749, "abbe_number": null, "onset_of_direct_absorption_at_1_per_μm_eV": 1.26, "onset_above_band_gap_eV": 0.05, "onset_of_direct_absorption_at_10_per_μm_eV": 1.36, "direct_absorption_at_589_nm_per_μm": 20, "efficiency_of_an_ideal_solar_cell_0.5_μm_thick_by_direct_absorption_percent": 30.3}, "ground_state": {"method": "r²SCAN+rVV10", "program": "dft", "energy_above_hull_meV_per_atom": 94, "magnetic_order": "antiferromagnetic"}, "notes_on_the_results": {"notes": ["Every transition is moved up by 0.88 eV, which makes the least direct gap 1.25 eV, as in HSE06. The band gap in HSE06 is 1.21 eV, and without phonons nothing is absorbed between the two.", "The transition across r²SCAN+rVV10's least direct gap is forbidden or nearly so: its Kane energy 2|p|²/m is under 0.01 eV. No transition at that point up to 3.0 eV higher has a mean Kane energy of 1 eV.", "The polarisations' onsets lie close together: their spread, from where one reaches 1 per μm to where all do, is 0.03 eV.", "Up to 8 eV, the mean ε₂, smoothed by 0.1 eV, has peaks of 8.6 at 1.7 eV and 5.2 at 6.1 eV.", "Light of 589 nm lies above the direct gap, so the index there is the real part of a complex one, which we haven't tested and which can change fast with the wavelength. The mean index doesn't rise from 656 nm to 486, where it is 2.21 and 1.71, so it has no Abbe number.", "The mean indices, the absorption, its onsets and the efficiency are from n and k averaged over the three principal polarisations, whose permittivities are the eigenvalues of the complex tensor. The electronic permittivity is the mean of those eigenvalues in the static limit, and so needn't be the mean index squared. At 589 nm the three polarisations have indices of 0.33, 1.87 and 2.08, and coefficients 4πk/λ of 54, 5.2 and 1.3 per μm. Where the polarisations differ much, a real film or powder can be far from their mean, depending on its grains' size and orientation. For the first polarisation, ε₁ is negative, and a flat face would reflect 84% of the light, so the coefficient says how fast light dies away inside the crystal, and not how much of a beam is absorbed. Strong transitions at lower photon energies push at least one polarisation's ε₁ near or below zero there. Local fields and those transitions' lifetimes would move and weaken that resonance, so the values at this wavelength are only rough.", "Sunlight (AM1.5G) offers 39.6 mA/cm² above the band gap of 1.21 eV, of which a film 500 nm thick on a mirror, with no reflection at its front, absorbs 36.2. With only the radiative loss of a perfect absorber with that gap, a film's efficiency would be 30.3%. That is as uncertain as the absorption near the edge.", "The shift exceeds the gap that it corrects, so the strength of the absorption near the edge is uncertain. Where that absorption is strong, the index is uncertain too, even at long wavelengths. In a magnet one shift for all transitions is crude, and those within an ion's own shell, which colour many such crystals, are missing. If p, d or f levels of Pb form a band edge, spin–orbit coupling mixes them, which can brighten a weak or forbidden transition, though not one that parity forbids.", "The remaining notes are on the crystal's structure and ground state.", "The crystal's relaxation moved far from the starting structure."]}, "run_times": {"this_property": ["HSE06 single point with band energies (22 atoms, 12 k-points, bands at 5 k-points, spin-polarised): 85 s on 32 vCPUs (Intel Xeon).", "r²SCAN+rVV10 single point with independent-particle optics (22 atoms, 4×4×4 k-mesh, 238 bands, k·p interpolation between the k-points, spin-polarised): 3.8 min on 16 vCPUs (Intel Xeon).", "r²SCAN+rVV10 single point with independent-particle optics (22 atoms, 4×4×4 k-mesh, 1 k-point for the optics, 29 empty bands, spin-polarised): 63 s on 16 vCPUs (Intel Xeon).", "Together these used 2.0 vCPU-hours."]}}